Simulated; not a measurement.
{"formula": "K4ScPu3Te8", "space_group": "R-3m", "property": "magnetic ordering temperature, exchange couplings and magnons", "method": {"name": "r²SCAN+rVV10 fit to collinear orders' energies, with a classical Monte Carlo", "program": "The DFT code and UppASD 6.0.2", "known_error": "Our tests had too few crystals with such spins to give its error."}, "notes": ["These values belong to the calculated collinear order, which may well not be the real one, and another order would have others.", "The couplings are from the energies of collinear orders, with the relaxed crystal held. 11 runs were made, in cells of up to 32 atoms. The k-meshes have 18 to 50 points.", "The Curie–Weiss temperature is much rougher than an ordering temperature, and can have the wrong sign where couplings compete.", "With the same couplings, quantum spins S would have mean-field and Curie–Weiss temperatures (S + 1)/S times as large as these classical ones.", "The remaining notes are on the crystal's structure and ground state.", "A partly filled 5f shell has several states in r²SCAN, and a calculation can end in one that is up to 0.1 eV per atom above the lowest, with another gap and another ranking of the magnetic orders.", "The ground state's two gaps alone don't show whether spin–orbit coupling has inverted the bands.", "With moments on an open 5f shell, the gap in r²SCAN+rVV10 was typically one to two thirds of HSE06's in our tests, both without spin–orbit coupling, which may narrow them.", "With spin–orbit coupling a gap in r²SCAN+rVV10 is usually too narrow, unless the bands are inverted, so it needn't be nearer the real one than the gap without.", "r²SCAN+rVV10 can choose the wrong magnetic order, or give one to a crystal that really has none."], "caution": "Some of these results are doubtful; see the notes after them.", "values": {"curie_temperature_K": null}, "structure": {"cell": {"a": 9.012, "c": 24.176}, "sites": [["K", "3a", 0, 0, 0], ["K", "9e", 0.5, 0, 0], ["Sc", "3b", 0, 0, 0.5], ["Pu", "9d", 0.5, 0, 0.5], ["Te", "6c", 0, 0, 0.2392], ["Te", "18h", 0.1593, 0.8407, 0.5694]], "relaxed_in": "r²SCAN+rVV10", "starting_structure": "a calculated one from the Alexandria database"}, "ground_state": {"method": "r²SCAN+rVV10", "program": "dft", "energy_above_hull_meV_per_atom": 3, "magnetic_order": "ferromagnetic", "kind_of_order_is_decided_in_this_method": false}, "notes_on_the_results": {"notes": ["The fit is too poor for any of the figures below to be given as a value. Such a misfit comes from couplings of more than two spins, from orbitals that are filled differently in different orders, or from longer couplings than could be fitted.", "They are fitted to E = −Σ J e·e over pairs of unit vectors, so a positive J favours parallel spins. There are 5 couplings, out to 9.0 Å, which take in those of longer bonds. Of the couplings, 3 are too small to tell from none, and taken as none. The fit misses the energies by 1.6 meV per spin, where those energies span 26 meV per spin. The spins are Pu 5.0 μB, by the orders' net moments. Spin–orbit coupling is left out, and the functional describes the f moments of Pu badly, so what follows may be far from the truth.", "The chief couplings in meV, each with the first atom's number of such neighbours: Pu–Pu +6.73 (4 at 4.51 Å), +2.77 (4 at 9.01 Å).", "All of one atom's couplings add up to: Pu +38.0 meV.", "In the model this order is stable against every small turn, so no spiral, canting or other order lies lower.", "In a classical Monte Carlo (UppASD) it orders at 80 K, against 147 K in mean field. In one direction its order has next to no stiffness, since its layers or chains are hardly coupled or since couplings cancel, and a lone layer or chain of such spins never quite orders. So the Monte Carlo's figure is only an estimate: the temperature at which the order spreads across the finite sample that was simulated, or across one of its layers. Whether and where the real crystal orders would depend on its anisotropy and on quantum fluctuations, which are left out. The Curie–Weiss temperature is +147 K for these classical spins.", "Magnons, by UppASD's linear spin-wave theory without anisotropy: their band is 23 meV wide, and some spins twist almost freely, at least in one direction, so no stiffness is given for the long waves.", "The remaining notes are on the crystal's structure and ground state.", "The ground state's moments on plutonium are the spins alone, without the orbital moments that spin–orbit coupling brings. The real moments on plutonium, and their order, may be quite different, or they may vanish.", "The magnetic order is undecided, since the lowest states are too close to rank with confidence."]}, "run_times": {"this_property": ["r²SCAN+rVV10 single point, 11 runs (spin-polarised): from 66 s (16 atoms, 50 k-points) to 29 min (32 atoms, 18 k-points) on 16 vCPUs (Intel Xeon), summing to 1.8 h.", "UppASD, classical Heisenberg Monte Carlo temperature scan with the model's ground state and spin waves (3 spins and 12 couplings per cell, supercells of some thousands of spins): 33 s on 16 vCPUs (AMD EPYC).", "Together these used 29 vCPU-hours."]}}